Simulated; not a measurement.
{"material": "amorphous Nb₀.₆Dy₀.₄O₂.₁ on 4H-SiC", "family": "amorphous insulators on GaN and silicon carbide", "design": {"channel": "4H-SiC", "host": "Nb", "guest": "Dy", "share": 0.4, "nitrogen": 0}, "what": "one cell of amorphous Nb₀.₆Dy₀.₄O₂.₁", "formula": "Dy13Nb19O67", "method": "Quenched from the melt with the learned potential PET-MAD, which also gave the vibrations, and relaxed with its cell in r²SCAN (our DFT code). The gap with vibrations is from one snapshot, so its difference from the gap at rest is noisy. A gap is at Γ. It passes over one filled level for every 20 anions, and up to as many empty ones that are spread over fewer than ten atoms. The number of empty levels that are passed over is 3 in r²SCAN, 3 in HSE06, and in dielectric-dependent PBE0 3 at rest and 0 in the snapshot. So those four gaps may not all end on the same level. With no empty level passed over in each, and the same filled ones, the gaps would be 3.81, 4.88, 5.81 and 5.64 eV. Our DFT code is version 0.2.0, and VASP is version 6.6.1, in our patched build r10. PET-MAD gives forces in two ways, as the gradient of its energy and by a quicker direct prediction, which needn't agree with it. This cell was quenched with the gradient, and the glasses in the method's own check against measurements with the direct forces. The optical permittivity is from r²SCAN in VASP.", "check_against_measurements": {"summary": "Barriers for holes were compared with 18 photoemission values from three groups, mostly of simple oxides on GaN. A change of insulator within one group's values was 0.63 eV off, against 1.03 eV for predicting no change, but among the metal oxides alone it was hardly better than predicting no change. Barriers for electrons failed the same check (1.6 eV off, no better than no change), and oxynitrides, the interface's own dipole and the other properties are unchecked.", "properties": {"barrier for holes": {"bar": "missed, with an error in a change of 0.63 eV, where 0.5 was allowed and predicting no change gives 1.03", "least_change_taken_as_resolved": "0.65 eV"}}, "failed": {"barrier for electrons": "an error in a change of 1.63 eV, against a bar of 0.50 and 1.60 for predicting no change"}}, "known_limit": "Against 12 measured cases on GaN and SiC, ten of this method's conduction edges were within about 0.8 eV, as often high as low. MgO's was about 3 eV too low, and that of an oxide of Al and Ti 1.5 eV too high. So a change in the barrier for electrons between insulators was no better than predicting none. Where our DFT code holds a lanthanide's 4f shell in the core, it uses pslibrary's PAW files with an added f projector. That projector was set by agreement with VASP, so a repeat in VASP isn't wholly independent.", "caveats": ["The learned potential treated Dy as Y. DFT has Dy with its 4f shell in the core, so the edges leave out any 4f levels.", "By our own rule, a cell is partly crystallised if its cations' strongest Bragg peak is over half a perfect crystal's. Glassy ones have 0.15 to 0.4 of it, and some lie between.", "The hybrid's gaps of these glasses can miss those of real films by about 2 eV either way. Silica's is 9.9 eV against a measured 8.9 (Afanas'ev and Stesmans, 2000), and MgO's barriers on GaN are 2.3 eV for holes and 0.1 for electrons, against a measured 1.2 and 2.8 (Supardan and colleagues, 2019)."], "quench_ps": 14.4, "partly_crystallised": false, "density_g_cm3": 5.162, "optical_permittivity_zz": 3.733, "gap_ev": {"r2scan": 4.045, "hse06": 5.107, "dielectric_dependent_pbe0": 6.043, "dielectric_dependent_pbe0_with_vibrations": 5.639}, "cations": {"Dy": {"anions_around": 6.692, "median_bond_angstrom": 2.302}, "Nb": {"anions_around": 5.105, "median_bond_angstrom": 1.922}}, "largest_force_left_ev_angstrom": 0.049, "structure_from_learned_potential": {"lattice_angstrom": [[11.692, 0.0, 0.0], [0.0, 11.692, 0.0], [0.0, 0.0, 11.692]], "sites_fractional": [["Dy", 0.6588, 0.8829, 0.3751], ["O", 0.5979, 0.5266, 0.9221], ["O", 0.1031, 0.9097, 0.7108], ["O", 0.0963, 0.2239, 0.0442], ["Dy", 0.174, 0.0804, 0.9509], ["Nb", 0.6686, 0.0779, 0.1407], ["Nb", 0.6865, 0.5691, 0.319], ["Nb", 0.2774, 0.3319, 0.066], ["O", 0.3798, 0.4463, 0.0917], ["O", 0.0162, 0.808, 0.2176], ["O", 0.0325, 0.7257, 0.0062], ["Nb", 0.1791, 0.4372, 0.3135], ["O", 0.7529, 0.4055, 0.385], ["O", 0.7083, 0.6009, 0.6664], ["O", 0.5132, 0.4611, 0.6628], ["Nb", 0.954, 0.9772, 0.2159], ["Nb", 0.3762, 0.8541, 0.4195], ["O", 0.931, 0.6445, 0.5569], ["Dy", 0.8582, 0.269, 0.6821], ["O", 0.0224, 0.4771, 0.8506], ["O", 0.9503, 0.4222, 0.0669], ["O", 0.3567, 0.5757, 0.5555], ["O", 0.6907, 0.1338, 0.9843], ["O", 0.7607, 0.7645, 0.4888], ["O", 0.6583, 0.8098, 0.7077], ["Dy", 0.9271, 0.4585, 0.4533], ["O", 0.0102, 0.0833, 0.3097], ["O", 0.2571, 0.7988, 0.5707], ["Nb", 0.1545, 0.9355, 0.5677], ["Dy", 0.0782, 0.2135, 0.4223], ["Dy", 0.4847, 0.1161, 0.9101], ["O", 0.2955, 0.724, 0.3685], ["O", 0.5148, 0.0768, 0.1027], ["O", 0.1468, 0.1086, 0.5797], ["Dy", 0.9295, 0.7552, 0.3892], ["Dy", 0.9606, 0.5947, 0.1287], ["O", 0.7962, 0.1028, 0.7519], ["Nb", 0.5357, 0.8362, 0.8332], ["O", 0.1838, 0.4088, 0.9665], ["O", 0.7091, 0.2313, 0.558], ["Dy", 0.3426, 0.6075, 0.193], ["O", 0.8454, 0.9123, 0.3183], ["O", 0.2248, 0.3101, 0.2189], ["O", 0.6712, 0.7194, 0.284], ["O", 0.6929, 0.1516, 0.286], ["Nb", 0.0052, 0.5599, 0.7223], ["Nb", 0.2337, 0.1869, 0.702], ["O", 0.4499, 0.7322, 0.7597], ["O", 0.027, 0.375, 0.325], ["O", 0.3122, 0.0865, 0.7942], ["O", 0.5159, 0.2888, 0.8491], ["O", 0.9374, 0.2694, 0.5118], ["Nb", 0.6773, 0.2653, 0.413], ["O", 0.7859, 0.6413, 0.0606], ["O", 0.3303, 0.1924, 0.0019], ["Nb", 0.5874, 0.4157, 0.7959], ["Dy", 0.5363, 0.6483, 0.6047], ["O", 0.8052, 0.9317, 0.89], ["O", 0.5266, 0.2958, 0.4129], ["O", 0.1681, 0.8865, 0.9369], ["O", 0.866, 0.5896, 0.3118], ["O", 0.4385, 0.9238, 0.9336], ["O", 0.8602, 0.8812, 0.6749], ["O", 0.2924, 0.982, 0.466], ["O", 0.4653, 0.9046, 0.2981], ["O", 0.9151, 0.6848, 0.7763], ["Nb", 0.8062, 0.7193, 0.6383], ["O", 0.1522, 0.5553, 0.1964], ["Dy", 0.3956, 0.3956, 0.5021], ["Dy", 0.4789, 0.8692, 0.1092], ["O", 0.2136, 0.3445, 0.4532], ["Nb", 0.1391, 0.8254, 0.0797], ["O", 0.6066, 0.7696, 0.9605], ["Nb", 0.8425, 0.0812, 0.9187], ["O", 0.5048, 0.8111, 0.5013], ["O", 0.3309, 0.2936, 0.65], ["O", 0.1279, 0.233, 0.8075], ["Nb", 0.024, 0.3377, 0.9593], ["O", 0.5794, 0.997, 0.7772], ["O", 0.6591, 0.9258, 0.1736], ["Nb", 0.2239, 0.6457, 0.5215], ["O", 0.148, 0.609, 0.6643], ["O", 0.1111, 0.5726, 0.43], ["O", 0.1002, 0.9814, 0.1196], ["O", 0.9056, 0.2482, 0.8836], ["O", 0.9391, 0.4413, 0.6437], ["O", 0.0502, 0.877, 0.4721], ["O", 0.3331, 0.4932, 0.3401], ["Dy", 0.9832, 0.8537, 0.845], ["O", 0.2875, 0.7857, 0.1271], ["O", 0.4998, 0.6836, 0.1266], ["Nb", 0.7196, 0.9714, 0.6839], ["O", 0.6333, 0.5082, 0.1805], ["O", 0.683, 0.993, 0.5368], ["O", 0.7297, 0.3727, 0.7625], ["O", 0.854, 0.0509, 0.1051], ["O", 0.9962, 0.0367, 0.9052], ["Nb", 0.6332, 0.6173, 0.0489], ["O", 0.5794, 0.56, 0.434]]}, "structure_after_r2scan": {"lattice_angstrom": [[11.528, -0.279, 0.011], [-0.279, 11.876, 0.002], [0.011, 0.002, 11.637]], "sites_fractional": [["Dy", 0.6582, 0.8829, 0.3753], ["O", 0.5858, 0.5305, 0.9233], ["O", 0.1049, 0.9049, 0.7108], ["O", 0.1033, 0.2263, 0.0412], ["Dy", 0.1804, 0.0816, 0.955], ["Nb", 0.6735, 0.078, 0.1439], ["Nb", 0.6886, 0.5649, 0.3191], ["Nb", 0.2847, 0.3329, 0.0631], ["O", 0.3848, 0.4522, 0.0944], ["O", 0.0128, 0.8162, 0.2159], ["O", 0.0338, 0.7206, 0.0113], ["Nb", 0.1753, 0.4283, 0.3103], ["O", 0.7456, 0.4102, 0.3891], ["O", 0.7062, 0.6052, 0.6739], ["O", 0.5109, 0.4652, 0.6617], ["Nb", 0.9598, 0.9832, 0.2153], ["Nb", 0.3737, 0.8535, 0.4213], ["O", 0.9249, 0.6469, 0.5488], ["Dy", 0.8421, 0.274, 0.6846], ["O", 0.0274, 0.4791, 0.8517], ["O", 0.9544, 0.4119, 0.0627], ["O", 0.3577, 0.5775, 0.5553], ["O", 0.6955, 0.1329, 0.9844], ["O", 0.755, 0.7753, 0.499], ["O", 0.6554, 0.8092, 0.7109], ["Dy", 0.9277, 0.4585, 0.452], ["O", 0.022, 0.0884, 0.3077], ["O", 0.2454, 0.7931, 0.5599], ["Nb", 0.1496, 0.9305, 0.5642], ["Dy", 0.0683, 0.2119, 0.4362], ["Dy", 0.4915, 0.1157, 0.9107], ["O", 0.2947, 0.7206, 0.3629], ["O", 0.5186, 0.071, 0.1021], ["O", 0.1448, 0.1024, 0.5805], ["Dy", 0.9102, 0.7555, 0.3771], ["Dy", 0.9607, 0.5815, 0.1251], ["O", 0.8004, 0.0995, 0.749], ["Nb", 0.5303, 0.8377, 0.832], ["O", 0.1951, 0.4077, 0.9591], ["O", 0.6881, 0.2368, 0.5653], ["Dy", 0.3406, 0.6093, 0.1944], ["O", 0.8462, 0.9218, 0.3184], ["O", 0.2288, 0.3108, 0.2162], ["O", 0.7094, 0.7188, 0.2962], ["O", 0.6888, 0.1533, 0.2902], ["Nb", 0.0054, 0.5601, 0.7242], ["Nb", 0.2398, 0.1796, 0.7014], ["O", 0.4406, 0.7353, 0.7568], ["O", 0.0219, 0.3632, 0.3263], ["O", 0.317, 0.0851, 0.7982], ["O", 0.515, 0.2896, 0.8467], ["O", 0.9218, 0.2711, 0.5147], ["Nb", 0.6695, 0.2664, 0.4159], ["O", 0.7858, 0.6393, 0.0561], ["O", 0.3407, 0.1962, 0.0052], ["Nb", 0.5832, 0.4212, 0.7967], ["Dy", 0.5365, 0.6531, 0.6071], ["O", 0.8016, 0.9323, 0.8923], ["O", 0.52, 0.2981, 0.4056], ["O", 0.1641, 0.8892, 0.9389], ["O", 0.874, 0.5789, 0.305], ["O", 0.4373, 0.9244, 0.9331], ["O", 0.8631, 0.8811, 0.682], ["O", 0.2955, 0.9794, 0.471], ["O", 0.4647, 0.9039, 0.2988], ["O", 0.9224, 0.6866, 0.7752], ["Nb", 0.8105, 0.7204, 0.6394], ["O", 0.1486, 0.5469, 0.1951], ["Dy", 0.396, 0.4001, 0.5007], ["Dy", 0.4795, 0.8681, 0.1081], ["O", 0.2101, 0.3423, 0.4538], ["Nb", 0.1383, 0.8259, 0.0826], ["O", 0.5978, 0.7696, 0.9617], ["Nb", 0.8455, 0.0804, 0.9169], ["O", 0.5026, 0.8115, 0.5018], ["O", 0.339, 0.2848, 0.6422], ["O", 0.1378, 0.2306, 0.807], ["Nb", 0.0327, 0.3354, 0.9538], ["O", 0.5809, 0.9952, 0.7743], ["O", 0.661, 0.9273, 0.1763], ["Nb", 0.2245, 0.6388, 0.5118], ["O", 0.1478, 0.6048, 0.6585], ["O", 0.1085, 0.5573, 0.4284], ["O", 0.1088, 0.984, 0.121], ["O", 0.91, 0.2465, 0.877], ["O", 0.9327, 0.4449, 0.6436], ["O", 0.0383, 0.8769, 0.4693], ["O", 0.3291, 0.4975, 0.3426], ["Dy", 0.9828, 0.8558, 0.8479], ["O", 0.2882, 0.7844, 0.1251], ["O", 0.5093, 0.689, 0.1439], ["Nb", 0.7217, 0.9671, 0.6815], ["O", 0.6297, 0.5126, 0.1804], ["O", 0.6883, 0.9937, 0.5338], ["O", 0.7298, 0.3864, 0.77], ["O", 0.8578, 0.0545, 0.1057], ["O", 0.9996, 0.039, 0.9049], ["Nb", 0.6299, 0.623, 0.0474], ["O", 0.5777, 0.5644, 0.4327]]}, "run_times": ["r²SCAN and HSE06 on the channel's crystal in our DFT code (8 atoms): 8 s on 16 vCPUs (Intel Xeon).", "melt and quench of the insulator on the channel with PET-MAD, 10 runs (273 atoms): 925 to 1,387 s each on 16 vCPUs (AMD EPYC, Intel Xeon).", "r²SCAN relaxation of the stack in our DFT code, 10 runs (369 atoms): 254 to 592 s each on 16 vCPUs (Intel Xeon).", "melt, quench and vibrations of the glass with PET-MAD, on its energy's gradient, 6 runs (99 atoms): 3,919 to 4,119 s each on 4 vCPUs (AMD EPYC).", "r²SCAN relaxation of the glass in our DFT code, 6 runs (99 atoms): 216 to 819 s each on 16 vCPUs (AMD EPYC, Intel Xeon).", "levels of the glass in our DFT code, once with HSE06 and twice with dielectric-dependent PBE0, 6 runs (99 atoms): 260 to 465 s each on 16 vCPUs (AMD EPYC, Intel Xeon)."]}